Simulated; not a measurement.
{"formula": "W4Ni2C", "space_group": "Fd-3m", "property": "orbital make-up of the electronic states", "method": {"name": "r²SCAN, with Löwdin's projections of the states", "program": "our DFT code", "known_error": "In our tests on 61 crystals, our DFT code and VASP agreed within 0.05 eV on a centre and 1 point on a share nine times in ten, but another choice of orbitals often changes a share by 10 to 60% of itself, and typically moves a centre by 0.1 eV, or by 0.3 for an early metal's d and 0.7 for a metal's p."}, "notes": ["Our DFT code projects the states on free atoms' orbitals, made orthogonal by Löwdin's method, and our own script averages over energy, so counts and shares are approximate.", "A shell's centre is the mean energy of the middle 80% of its filled states, over all its element's atoms, and its marks are the means around their 10% and 90% points. Its count includes its share of the bonds, so a formally empty shell has one too.", "Energies are from the Fermi level, and states are counted down to −12 eV, or −17 for W 5d and C 2p. A shell may have gaps between its marks, so its centre is a mean and needn't be a level. Weight in a distant band can pull a mark far out, and the centre too.", "Densities of states are of both spins, and are converged to about 5%, except beside narrow peaks and in dips. Those at the Fermi level are averaged over about 0.1 eV, so beside a steep edge they take in its tail.", "The rest of the states lies in shells that aren't named, such as most elements' outer s, or in no orbital, as between the atoms. Most metals' empty p shells aren't projected on, so their neighbours' counts and shares take in part of that weight.", "These states are calculated without spin–orbit coupling, which would split W 5d."], "structure": {"origin_choice": 2, "cell": {"a": 11.246}, "sites": [["W", "16c", 0, 0, 0], ["W", "48f", 0.4339, 0.125, 0.125], ["Ni", "32e", 0.208, 0.208, 0.208], ["C", "16d", 0.5, 0.5, 0.5]], "relaxed_in": "r²SCAN", "starting_structure": "a calculated one from the Materials Project"}, "values": {"filled_shells": {"W 5d": {"electrons_per_atom": 4.9, "centre_eV": -3.45, "lower_mark_eV": -6.5, "upper_mark_eV": -0.8}, "Ni 3d": {"electrons_per_atom": 8.7, "centre_eV": -2.66, "lower_mark_eV": -4.5, "upper_mark_eV": -0.9}, "C 2p": {"electrons_per_atom": 3.3, "centre_eV": -5.81, "lower_mark_eV": -7.8, "upper_mark_eV": -3.0}}, "states_at_the_fermi_level_per_eV_per_atom": 0.53, "mean_states_per_eV_per_atom_in_ranges_from_the_fermi_level": {"−1.5 to 0 eV": 0.86, "−0.3 to 0 eV": 0.61, "0 to 0.3 eV": 0.47, "0 to 1.5 eV": 0.58}, "shares_at_the_fermi_level_percent": {"W 5d": 63, "Ni 3d": 25, "C 2p": 3, "the rest": 8}, "states_at_the_fermi_level_per_eV_per_atom_of_its_element": {"W 5d": 0.58, "Ni 3d": 0.46, "C 2p": 0.11}}, "ground_state": {"method": "r²SCAN", "program": "our DFT code", "energy_above_hull_meV_per_atom": 2, "magnetic_order": "none"}, "notes_on_the_results": {"notes": ["Within 1.5 eV of the Fermi level the density of states, per eV and atom and averaged over about 0.1 eV, is highest (1.43) at −1.15 eV. Within 1.5 eV of the Fermi level it is lowest (0.35) at −0.50 eV."]}, "run_times": {"this_property": ["Our DFT code, r²SCAN single point with density of states (28 atoms, 6×6×6 k-mesh, 10×10×10 k-mesh for the density of states): 40 s on 16 vCPUs (AMD EPYC)."]}}